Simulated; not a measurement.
{"formula": "Ba2(TeO2)(TeO3)", "space_group": "Pm", "property": "relaxed structure and formation energy", "method": {"name": "r²SCAN", "program": "dft", "known_error": "On oxides and halides in our tests, it missed measured formation enthalpies by 0.07 eV per atom and volumes by 1% on average. Its competing phases and elements may have used any of our builds. Put on one zero, their energies agreed within 0.13 meV per atom in nine of ten, but about one magnetic run in fifty ended in another state."}, "notes": ["The values with spin–orbit coupling rest on a further run, with no atom moved. All the others leave it out.", "The hull is built from a list of measured and predicted phases of these elements, in the same method. Most of those were relaxed by a learned potential and then loosely by DFT, which in a few left the potential's cell as it was.", "A label such as Ba1 counts that element's sites, in the structure's order.", "The formation energy is relative to bcc Ba, trigonal Te and O₂ molecules.", "Our list of phases has no other structure of this formula, so none was compared."], "structure": {"cell": {"a": 4.557, "b": 5.973, "c": 7.169, "beta": 107.08}, "sites": [["Ba", "1a", 0, 0, 0], ["Ba", "1b", 0.3273, 0.5, 0.6427], ["Te", "1a", 0.7165, 0, 0.4633], ["Te", "1b", 0.604, 0.5, 0.1764], ["O", "1a", 0.2917, 0, 0.4289], ["O", "2c", 0.4915, 0.2592, 0.9894], ["O", "2c", 0.8311, 0.2358, 0.642]], "relaxed_in": "r²SCAN", "before_relaxation": {"source": "a calculated one from the Alexandria database", "space_group": "P1", "cell": {"a": 4.58, "b": 6.096, "c": 7.307, "alpha": 89.64, "beta": 72.26, "gamma": 89.7}, "sites": [["Ba", "1a", 0, 0, 0], ["Ba", "1a", 0.3266, 0.4973, 0.3512], ["Te", "1a", 0.596, 0.5007, 0.8178], ["Te", "1a", 0.7159, 0, 0.537], ["O", "1a", 0.2841, 0.0067, 0.5819], ["O", "1a", 0.4957, 0.2605, 0.0048], ["O", "1a", 0.4986, 0.7386, 0.0052], ["O", "1a", 0.8239, 0.7651, 0.359], ["O", "1a", 0.8289, 0.2342, 0.3567]]}}, "values": {"formation_energy_eV_per_atom": -2.016, "energy_above_hull_meV_per_atom": 83, "cohesive_energy_eV_per_atom": 4.55, "band_gap_eV": 0.81, "gap_is_direct": false, "least_direct_gap_eV": 1.06, "density_g_per_cm3": 5.43, "volume_Å3_per_atom": 20.73, "magnetic_order": "none", "formation_energy_with_spin_orbit_eV_per_atom": -2.009, "band_gap_with_spin_orbit_eV": 0.83, "least_direct_gap_with_spin_orbit_eV": 1.1, "dimensions_of_bonding": 3, "is_polar": true, "nearest_neighbours_Å": {"Te–O": 1.87, "Ba–O": 2.74}, "neighbours": {"Ba1": "7 O at 2.74 to 2.97 Å", "Ba2": "8 O (6 at 2.76 to 2.79 and 2 at 3.34 Å) and 7 Te at 3.66 to 4.03 Å", "Te1": "3 O (2 at 1.87 and 1 at 1.88 Å) [TeO₃ trigonal pyramid]", "Te2": "2 O at 1.93 Å (96° apart) and 7 Ba at 3.66 to 4.01 Å", "O1": "1 Te at 1.88 Å and 3 Ba (1 at 2.97 and 2 at 3.34 Å)", "O2 and O3": "1 Te at 1.87 to 1.93 Å and 3 Ba at 2.74 to 2.83 Å"}, "lowest_mixture_of_other_formulas": [{"formula": "BaTeO3", "space_group": "P2_1/m", "share_of_atoms": 0.926, "formation_energy_eV_per_atom": -2.097, "structure_is_from": "the Materials Project"}, {"formula": "BaTe", "space_group": "Fm-3m", "share_of_atoms": 0.074, "formation_energy_eV_per_atom": -2.121, "structure_is_from": "the Materials Project"}], "energy_above_that_mixture_meV_per_atom": 83}, "notes_on_the_results": {"notes": ["DFT reaches this structure both by itself and after a learned potential has taken the relaxation's first steps. No distortion of lower symmetry was looked for, except any that an order of spins or orbitals brings, so the crystal may be unstable against one.", "The crystal's relaxation began in space group P1 with 9 atoms in the primitive cell, and ended within 0.03 Å of the higher symmetry of space group Pm.", "Through its 7 O, Ba1 shares edges with 6 Ba and 1 Te, and corners with 2 Ba and 5 Te. Through its 8 O, Ba2 shares edges with 6 Ba and 3 Te, and corners with 4 Ba and 2 Te. Through its 3 O, Te1 shares edges with 3 Ba, and corners with 3 Ba. Through its 2 O, Te2 shares an edge with 1 Ba, and corners with 4 Ba.", "No moments survive from a start with parallel spins.", "The band gap is indirect, from Γ to the zone-boundary point k = (0.5, 0, −0.5). The least direct gap lies at Γ. Here k is in the reciprocal axes of the conventional cell.", "At its size, the gap in r²SCAN is typically 20 to 40% too narrow, by our tests, and can be under half the real one."]}, "run_times": {"relaxation_and_ground_state": ["The learned potential PET-MAD, first guess at the structure, which DFT may not use (9 atoms): 16 s on 4 vCPUs (AMD EPYC).", "r²SCAN single point, 3 runs (9 atoms): from 10 s (72 k-points) to 20 s (54 k-points, spin-polarised) on 4 vCPUs (AMD EPYC), summing to 48 s.", "r²SCAN relaxation, 3 runs (9 atoms): from 11 s (54 k-points, 6 steps) to 22 s (108 k-points, 9 steps) on 16 vCPUs (AMD EPYC), summing to 47 s.", "r²SCAN single point with band energies, 2 runs (9 atoms, 144 k-points): 9 s (bands at 44 k-points) and 16 s (bands at 335 k-points) on 16 vCPUs (AMD EPYC).", "r²SCAN+SOC single point with band energies (9 atoms, 72 k-points, bands at 13 k-points): 20 s on 16 vCPUs (AMD EPYC).", "Together these used 29 vCPU-minutes."]}}